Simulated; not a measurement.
{"formula": "Mg30MnFeO32", "space_group": "P4/mmm", "property": "orbital make-up of the electronic states", "method": {"name": "r²SCAN+U (U = 1.7 eV on Mn and 2.5 eV on Fe), with Löwdin's projections of the states", "program": "our DFT code", "known_error": "In our tests on eleven compounds of Cr to Ni, VASP's U, which acts on other orbitals than our DFT code's, gave the d states 1 to 9 points more of the valence edge, in one made the lowest empty state another band's, and moved the d states' centre up by up to 0.4 eV and the anion's p down by up to 0.6 in the five where those were compared, while another choice of orbitals often changes a share by 10 to 60% of itself."}, "notes": ["Our DFT code projects the states on free atoms' orbitals, made orthogonal by Löwdin's method, and our own script averages over energy, so counts and shares are approximate.", "A shell's centre is the mean energy of the middle 80% of its filled states, over all its element's atoms, and its marks are the means around their 10% and 90% points. Its count includes its share of the bonds, so a formally empty shell has one too.", "What a shell has below the lowest energy that is counted, as in the 2s bands of N, O and F, is left out, so its count can be short.", "Energies are from the valence-band top, and states are counted down to −12 eV. A shell may have gaps between its marks, so its centre is a mean and needn't be a level. Weight in a distant band can pull a mark far out, and the centre too.", "The U lowers the filled states of the shell that it acts on and raises the empty ones, so these figures depend on its size.", "The shares of the highest filled and the lowest empty state are means over any states that are degenerate with them. Those within 0.3 eV can differ, since a flatter band nearby can outweigh that state.", "The rest of the states lies in shells that aren't named, such as most elements' outer s, or in no orbital, as between the atoms. At the lowest empty state it is so large that the named shells are a poor description. Most metals' empty p shells aren't projected on, so their neighbours' counts and shares take in part of that weight.", "The remaining notes are on the crystal's structure and ground state.", "In our tests on oxides, the gap in r²SCAN with a U missed measured ones by 0.5 eV on average, and was about as often too wide as too narrow.", "r²SCAN+U can choose the wrong magnetic order, or give one to a crystal that really has none."], "caution": "The crystal's structure or ground state is in some doubt; see the notes after the results.", "structure": {"cell": {"a": 8.446, "c": 8.425}, "sites": [["Mg", "1a", 0, 0, 0], ["Mg", "1b", 0, 0, 0.5], ["Mg", "2e", 0, 0.5, 0.5], ["Mg", "2f", 0, 0.5, 0], ["Mg", "4j", 0.2489, 0.2489, 0], ["Mg", "4k", 0.2502, 0.2502, 0.5], ["Mg", "8s", 0.2498, 0, 0.2503], ["Mg", "8t", 0.2476, 0.5, 0.2511], ["Mn", "1c", 0.5, 0.5, 0], ["Fe", "1d", 0.5, 0.5, 0.5], ["O", "2g", 0, 0, 0.2498], ["O", "2h", 0.5, 0.5, 0.2563], ["O", "4i", 0, 0.5, 0.2497], ["O", "4l", 0.2491, 0, 0], ["O", "4m", 0.249, 0, 0.5], ["O", "4n", 0.2439, 0.5, 0], ["O", "4o", 0.2423, 0.5, 0.5], ["O", "8r", 0.2505, 0.2505, 0.2498]], "relaxed_in": "r²SCAN+U (U = 1.7 eV on Mn and 2.5 eV on Fe)", "starting_structure": "a calculated one from the Materials Project"}, "values": {"filled_shells": {"Mn 3d": {"electrons_per_atom": 5.2, "centre_eV": -2.77, "lower_mark_eV": -5.7, "upper_mark_eV": -0.4}, "Fe 3d": {"electrons_per_atom": 6.2, "centre_eV": -3.27, "lower_mark_eV": -6.2, "upper_mark_eV": -0.2}, "O 2p": {"electrons_per_atom": 5.5, "centre_eV": -3.91, "lower_mark_eV": -5.9, "upper_mark_eV": -2.6}}, "shares_within_0.3_eV_of_the_valence_band_top_percent": {"Fe 3d": 62, "O 2p": 21, "Mn 3d": 15, "the rest": 2}, "shares_within_0.3_eV_of_the_conduction_band_bottom_percent": {"Fe 3d": 89, "O 2p": 4, "the rest": 7}, "shares_of_the_highest_filled_state_percent": {"Fe 3d": 87, "O 2p": 12, "the rest": 1}, "shares_of_the_lowest_empty_state_percent": {"the rest": 99}, "other_spins_edge_below_the_valence_band_top_eV": 0.98, "other_spins_edge_above_the_conduction_band_bottom_eV": 0.03, "top_and_bottom_have_opposite_spins": false}, "ground_state": {"method": "r²SCAN+U", "program": "our DFT code", "energy_above_hull_meV_per_atom": 6, "magnetic_order": "ferrimagnetic", "kind_of_order_is_decided_in_this_method": false}, "notes_on_the_results": {"notes": ["The remaining notes are on the crystal's structure and ground state.", "The lowest calculated mixture of competing phases rests on the fitted energy of Fe, with which that metal's compounds are usually off by 0.1 eV for each of its atoms, and seldom by over 0.3. Alloys and other metal-rich compounds of Fe are left out in r²SCAN+U, and one of them might lower the mixture.", "The magnetic order is undecided, since the lowest states are too close to rank with confidence.", "The electrons with a U may settle in several states, and this is the lowest that a search found in this cell."]}, "run_times": {"this_property": ["Our DFT code, r²SCAN+U single point with density of states (64 atoms, 3×3×3 k-mesh, 7×7×7 k-mesh for the density of states, spin-polarised): 3.3 min on 16 vCPUs (Intel Xeon)."]}}